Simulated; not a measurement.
{"formula": "Ca9In3O2", "space_group": "C2/m", "property": "a calculation that gave no result", "of": {"calculation": "the vibrations' shifts with pressure"}, "method": {"name": "the vibrations' shifts with pressure, for the crystal as relaxed in r²SCAN", "program": "dft"}, "notes": ["The remaining notes are on the crystal's structure and ground state.", "r²SCAN can give a metal moments that are too large, or that the real one lacks, and can choose the wrong order."], "structure": {"cell": {"a": 11.847, "b": 7.118, "c": 8.568, "beta": 93.55}, "sites": [["Ca", "2a", 0, 0, 0], ["Ca", "4e", 0.25, 0.25, 0], ["Ca", "4i", 0.3341, 0, 0.3219], ["Ca", "8j", 0.0915, 0.2379, 0.3236], ["In", "2b", 0, 0.5, 0], ["In", "4i", 0.1645, 0, 0.663], ["O", "4i", 0.1688, 0, 0.1646]], "relaxed_in": "r²SCAN", "starting_structure": "a calculated one from the Alexandria database"}, "ground_state": {"method": "r²SCAN", "program": "dft", "energy_above_hull_meV_per_atom": 22, "magnetic_order": "ferrimagnetic", "kind_of_order_is_decided_in_this_method": false}, "notes_on_the_results": {"notes": ["The force constants of the relaxed, squeezed and stretched cells couldn't all be had. The electrons, or their response, did not reach self-consistency.", "The remaining notes are on the crystal's structure and ground state.", "The crystal's relaxation began in space group P-3m1 with 14 atoms in the primitive cell, and didn't keep that symmetry."]}, "run_times": {"this_calculation": ["r²SCAN relaxation in a fixed cell, 7 runs (56 atoms, 100 k-points, spin-polarised): from 7.7 min (1 step) to 16 min (4 steps) on 16 vCPUs (AMD EPYC), summing to 79 min.", "r²SCAN finite-difference Γ-point phonons with their ground state, with its SCF unconverged, 3 runs (56 atoms, 100 k-points, spin-polarised): 32 min to 9.6 h each on 32 vCPUs (Intel Xeon), summing to 11 h.", "Together these used 374 vCPU-hours."]}}